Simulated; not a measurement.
{"material": "Hf0.5Zr0.5O2 with Sn on 6.25% of the cation sites, stress-free", "wanted": "its permittivity, stiffness and piezoelectric constants", "series": ["Hf0.5Zr0.5O2 with 2 X on cation sites, in a cell of 32 formula units, stress-free: the element X changes", "Fluorite oxides with 2 Sn on cation sites, in a cell of 32 formula units, stress-free: the host changes", "Hf0.5Zr0.5O2 with n Sn on cation sites, in a cell of 32 formula units, stress-free: the number n changes"], "method": "Plane-wave PAW DFT in our DFT code, at 0 K, in a neutral periodic cell of 32 formula units, Hf15Zr15Sn2O64, with a smooth cutoff centred at 570 eV (510 in HSE06). Structures were searched with the learned potential PET-MAD, and relaxed on the forces of r²SCAN+rVV10. The cations are in one fixed quasi-random arrangement. The search for the tetragonal phase leans against forms in which Hf and Zr lose their eighth bond, so such a form can lie lower. The cell's edges are relaxed and its angles held, but for the monoclinic one. Values in r²SCAN, PBEsol, LDA and HSE06 are each relaxed again in that functional, on its own lattice. Gaps are between the last filled and the first empty level on four k-points that include Γ, after a search for lower electronic states. Optical permittivities and Born charges are by perturbation theory, on k-points that our DFT code refines. The ions' harmonic response, the stiffness and the Berry phases are by finite differences on the k-point (¼, ¼, ¼), and in HSE06 on those four points.", "definitions": "Permittivities are relative and at fixed strain, stiffnesses are at fixed field, and piezoelectric constants are the proper ones. All are those of one domain, with no part from moving walls, hopping defects or a change of phase. Axes 1, 2 and 3 are x, y and z, which lie along or near each cell's a, b and c. In the polar phase a is the long axis, and c points along the polarisation as counted from the fluorite structure. The tetragonal phase has a cell like the fluorite's, and its fourfold axis is that of its largest shift, which is usually a. d33f is along c, with the plane across it clamped. A mean is a third of the trace. The effective polar frequency is that at which one vibration with all the Born charges' strength would give the ions' part of the permittivity. The shifts are means along axis 3, for a field or a strain along it, and linearity is tested only there. Coordinations are Hoppe's effective ones.", "known_errors": ["Mean errors of r²SCAN+rVV10 against measurements at room temperature, with marks that were set beforehand: monoclinic and polar fluorites' static permittivity, 17% on 4 values (mark 25%); bulk yttria-stabilised zirconia's static permittivity, 21% on 4 values (mark 20%) and 44% on 1 change with doping, which misses; doped tetragonal and cubic films' static permittivity, 41% on 6 values (mark 25%), which misses; yttria-stabilised zirconia's optical permittivity, 9% on 1 value (mark 10%).", "For HfO2 and its alloys alone, the sizes were off by these amounts: static permittivity −31 to +145% (8 values).", "For ZrO2 and its alloys alone, the sizes were off by these amounts: static permittivity −11 to +27% (6 values); optical permittivity +9% (1 value).", "Laboratories differ by up to about half on these permittivities. Stiffnesses, piezoelectric constants, strained films and uncompensated vacancies weren't checked against measurements.", "Against denser k-meshes, in one or two doped cells, the semilocal permittivities, stiffnesses and e33 moved by 0.2% at most, and the shears' e by under 2%, but the one k-point splits tetragonal HfO2's two equal principal values by up to 6%.", "In 16 polar cells VASP, along our DFT code's patterns of shifts, differed on average by 2.9% in the ions' part of ε33, 3.7% in e33 and 0.6% in C33.", "In 3 doped hafnias, the standard deviation between two or three quasi-random arrangements was 0 to 2% in the monoclinic phase's mean static permittivity, 1 to 5% in the polar one's, 18 to 39% in the tetragonal one's and 7 to 43% in e33.", "In 5 doped zirconias, the standard deviation between two or three quasi-random arrangements was 0 to 1% in the monoclinic phase's mean static permittivity, 1 to 10% in the polar one's, 2 to 7% in the tetragonal one's and 3 to 32% in e33."], "doubts": ["Some of these results are doubtful; see the notes after them."], "phases": {"polar orthorhombic (Pca2₁)": {"mean_static_permittivity": {"r²SCAN+rVV10": 22.8, "r²SCAN": 23.7, "PBEsol": 24.1, "LDA": 22.5, "HSE06": 22.9}, "static_permittivity_11_22_33": {"r²SCAN+rVV10": [19.7, 24.3, 24.4], "r²SCAN": [20.0, 25.5, 25.6], "PBEsol": [20.9, 26.2, 25.2], "LDA": [19.8, 24.5, 23.3], "HSE06": [19.2, 24.5, 24.9]}, "mean_optical_permittivity": {"r²SCAN+rVV10": 4.88, "r²SCAN": 4.85, "PBEsol": 5.32, "LDA": 5.32, "HSE06": 4.53}, "e33_C_per_m2": {"r²SCAN+rVV10": -1.8, "r²SCAN": -1.81, "PBEsol": -1.68, "LDA": -1.76, "HSE06": -1.83}, "e31_C_per_m2": {"r²SCAN+rVV10": -2.17, "r²SCAN": -2.72, "PBEsol": -2.04, "LDA": -1.57, "HSE06": -2.86}, "e32_C_per_m2": {"r²SCAN+rVV10": -1.81, "r²SCAN": -1.93, "PBEsol": -1.71, "LDA": -1.6, "HSE06": -1.9}, "e15_C_per_m2": {"r²SCAN+rVV10": -0.34, "r²SCAN": -0.43, "PBEsol": -0.32, "LDA": -0.22, "HSE06": -0.47}, "e24_C_per_m2": {"r²SCAN+rVV10": 0.59, "r²SCAN": 0.56, "PBEsol": 0.63, "LDA": 0.67, "HSE06": 0.48}, "d33_pm_per_V": {"r²SCAN+rVV10": -2.9, "r²SCAN": -2.7, "PBEsol": -2.7, "LDA": -3.2, "HSE06": -2.8}, "d31_pm_per_V": {"r²SCAN+rVV10": -4.5, "r²SCAN": -7.3, "PBEsol": -4.3, "LDA": -2.2, "HSE06": -8.5}, "d32_pm_per_V": {"r²SCAN+rVV10": -2.1, "r²SCAN": -1.9, "PBEsol": -2.1, "LDA": -2.0, "HSE06": -1.6}, "d15_pm_per_V": {"r²SCAN+rVV10": -3.9, "r²SCAN": -5.5, "PBEsol": -3.9, "LDA": -2.4, "HSE06": -6.2}, "d24_pm_per_V": {"r²SCAN+rVV10": 6.3, "r²SCAN": 6.1, "PBEsol": 7.4, "LDA": 7.3, "HSE06": 5.0}, "d33f_pm_per_V": {"r²SCAN+rVV10": -4.7, "r²SCAN": -4.77, "PBEsol": -4.56, "LDA": -4.6, "HSE06": -4.75}, "C11_C22_C33_GPa": {"r²SCAN+rVV10": [357, 397, 383], "r²SCAN": [313, 391, 381], "PBEsol": [347, 381, 369], "LDA": [395, 401, 383], "HSE06": [297, 400, 388]}, "C23_C13_C12_GPa": {"r²SCAN+rVV10": [125, 96, 138], "r²SCAN": [120, 78, 118], "PBEsol": [123, 99, 137], "LDA": [133, 120, 161], "HSE06": [120, 69, 111]}, "C44_C55_C66_GPa": {"r²SCAN+rVV10": [93, 88, 131], "r²SCAN": [90, 79, 124], "PBEsol": [86, 82, 124], "LDA": [91, 92, 134], "HSE06": [93, 75, 123]}, "Hill_bulk_and_shear_moduli_GPa": {"r²SCAN+rVV10": [205, 112], "r²SCAN": [189, 107], "PBEsol": [201, 105], "LDA": [223, 113], "HSE06": [184, 107]}, "gap_eV": {"r²SCAN+rVV10": 4.31, "r²SCAN": 4.3, "PBEsol": 3.64, "LDA": 3.69, "HSE06": 5.47}, "lattice_constants_A": {"r²SCAN+rVV10": [5.255, 5.036, 5.064], "r²SCAN": [5.275, 5.047, 5.08], "PBEsol": [5.248, 5.033, 5.059], "LDA": [5.201, 4.996, 5.017], "HSE06": [5.27, 5.041, 5.075]}, "what_explains_them_in_r²SCAN+rVV10": {"volume_per_cation_site_A3": 33.51, "density_g_per_cm3": 8.219, "by_element": {"Sn": {"coordination": 6.5, "bond_A": 2.115, "bader_charge_e": 2.6, "mean_born_charge_e": 4.58, "shift_against_O_pm_per_MV_per_cm": 0.87, "shift_against_O_pm_per_percent_of_strain": -1.77}, "Hf": {"coordination": 6.8, "bond_A": 2.132, "bader_charge_e": 2.73, "mean_born_charge_e": 5.23, "shift_against_O_pm_per_MV_per_cm": 0.76, "shift_against_O_pm_per_percent_of_strain": -1.16}, "Zr": {"coordination": 6.8, "bond_A": 2.145, "bader_charge_e": 2.69, "mean_born_charge_e": 5.32, "shift_against_O_pm_per_MV_per_cm": 0.81, "shift_against_O_pm_per_percent_of_strain": -1.23}, "O": {"coordination": 3.4, "bond_A": 2.136, "bader_charge_e": -1.35, "mean_born_charge_e": -2.62}}, "largest_shear_stress_that_the_held_shape_leaves_GPa": 0.3, "anions'_mean_polar_shift_A": 0.281, "effective_polar_frequency_per_cm": 307, "ions'_part_of_the_permittivity_33": {"linear": 19.6, "between fields of ±1 MV/cm": 19.6}, "with_the_ions_clamped": {"e33_C_per_m2": 0.62, "C33_GPa": 438}, "ions'_part_of_e33_C_per_m2": {"linear": -2.42, "between strains of ±0.5%": -2.42}}}, "tetragonal (P4₂/nmc)": {"mean_static_permittivity": {"r²SCAN+rVV10": 72.1, "r²SCAN": 38.3, "PBEsol": 69.7, "LDA": 52.5, "HSE06": 33.9}, "static_permittivity's_principal_values": {"r²SCAN+rVV10": [17.8, 79.1, 119.3], "r²SCAN": [18.2, 44.3, 52.5], "PBEsol": [21.1, 85.5, 102.6], "LDA": [24.9, 64.8, 67.7], "HSE06": [18.3, 38.1, 45.3]}, "mean_optical_permittivity": {"r²SCAN+rVV10": 4.9, "r²SCAN": 4.84, "PBEsol": 5.36, "LDA": 5.39, "HSE06": 4.53}, "Hill_bulk_and_shear_moduli_GPa": {"r²SCAN+rVV10": [148, 53]}, "gap_eV": {"r²SCAN+rVV10": 4.63, "r²SCAN": 4.5, "PBEsol": 3.97, "LDA": 4.01, "HSE06": 5.64}, "lattice_constants_A": {"r²SCAN+rVV10": [5.209, 5.067, 5.067], "r²SCAN": [5.246, 5.087, 5.092], "PBEsol": [5.189, 5.06, 5.06], "LDA": [5.12, 5.02, 5.021], "HSE06": [5.23, 5.079, 5.087]}, "share_of_Hf_and_Zr_with_eight_bonds_of_those_that_vacancies_allow": {"r²SCAN+rVV10": 1.0, "r²SCAN": 0.6, "PBEsol": 1.0, "LDA": 1.0, "HSE06": 0.57}, "what_explains_them_in_r²SCAN+rVV10": {"volume_per_cation_site_A3": 33.43, "density_g_per_cm3": 8.238, "by_element": {"Sn": {"coordination": 5.4, "bond_A": 2.056, "bader_charge_e": 2.58, "mean_born_charge_e": 4.4, "shift_against_O_pm_per_MV_per_cm": 3.63}, "Hf": {"coordination": 6.3, "bond_A": 2.128, "bader_charge_e": 2.74, "mean_born_charge_e": 5.29, "shift_against_O_pm_per_MV_per_cm": 4.65}, "Zr": {"coordination": 6.7, "bond_A": 2.156, "bader_charge_e": 2.7, "mean_born_charge_e": 5.39, "shift_against_O_pm_per_MV_per_cm": 4.12}, "O": {"coordination": 3.2, "bond_A": 2.137, "bader_charge_e": -1.36, "mean_born_charge_e": -2.64}}, "largest_shear_stress_that_the_held_shape_leaves_GPa": 1.0, "anions'_mean_tetragonal_shift_along_a_b_c_A": [0.28, 0.01, 0.02], "effective_polar_frequency_per_cm": 159, "ions'_part_of_the_permittivity_33": {"linear": 102.2, "between fields of ±1 MV/cm": 103.9}}}, "monoclinic (P2₁/c)": {"mean_static_permittivity": {"r²SCAN+rVV10": 18.3, "r²SCAN": 18.7, "PBEsol": 19.2, "LDA": 18.3, "HSE06": 18.2}, "static_permittivity's_principal_values": {"r²SCAN+rVV10": [15.0, 19.1, 20.8], "r²SCAN": [15.4, 19.5, 21.3], "PBEsol": [15.8, 19.9, 21.9], "LDA": [15.0, 18.9, 20.8], "HSE06": [15.2, 18.7, 20.6]}, "mean_optical_permittivity": {"r²SCAN+rVV10": 4.72, "r²SCAN": 4.68, "PBEsol": 5.12, "LDA": 5.13, "HSE06": 4.38}, "Hill_bulk_and_shear_moduli_GPa": {"r²SCAN+rVV10": [177, 94]}, "gap_eV": {"r²SCAN+rVV10": 4.11, "r²SCAN": 4.1, "PBEsol": 3.47, "LDA": 3.51, "HSE06": 5.24}, "lattice_constants_A": {"r²SCAN+rVV10": [5.283, 5.109, 5.199], "r²SCAN": [5.323, 5.133, 5.192], "PBEsol": [5.291, 5.113, 5.188], "LDA": [5.234, 5.067, 5.157], "HSE06": [5.325, 5.137, 5.172]}, "what_explains_them_in_r²SCAN+rVV10": {"angles_deg": [90.0, 90.0, 99.0], "volume_per_cation_site_A3": 34.65, "density_g_per_cm3": 7.948, "by_element": {"Sn": {"coordination": 6.5, "bond_A": 2.113, "bader_charge_e": 2.61, "mean_born_charge_e": 4.57, "shift_against_O_pm_per_MV_per_cm": 0.54}, "Hf": {"coordination": 6.7, "bond_A": 2.128, "bader_charge_e": 2.72, "mean_born_charge_e": 5.17, "shift_against_O_pm_per_MV_per_cm": 0.52}, "Zr": {"coordination": 6.7, "bond_A": 2.14, "bader_charge_e": 2.69, "mean_born_charge_e": 5.25, "shift_against_O_pm_per_MV_per_cm": 0.54}, "O": {"coordination": 3.4, "bond_A": 2.133, "bader_charge_e": -1.35, "mean_born_charge_e": -2.58}}, "effective_polar_frequency_per_cm": 347, "ions'_part_of_the_permittivity_33": {"linear": 14.3, "between fields of ±1 MV/cm": 14.3}}}}, "changes": {"from": "Hf0.5Zr0.5O2, stress-free", "the polar phase's mean static permittivity": {"r²SCAN+rVV10": -0.1, "r²SCAN": 0.1, "PBEsol": -0.1, "LDA": -0.2, "HSE06": 0.2, "methods_agree_on_the_sign": "too close to tell"}, "the polar phase's e33, in C/m²": {"r²SCAN+rVV10": -0.28, "r²SCAN": -0.44, "PBEsol": -0.24, "LDA": -0.15, "HSE06": -0.48, "methods_agree_on_the_sign": "yes"}, "the polar phase's d33 with its plane clamped, in pm/V": {"r²SCAN+rVV10": -0.82, "r²SCAN": -1.29, "PBEsol": -0.74, "LDA": -0.44, "HSE06": -1.43, "methods_agree_on_the_sign": "yes"}, "the tetragonal phase's mean static permittivity": {"r²SCAN+rVV10": 11.9, "r²SCAN": -39.0, "PBEsol": 6.3, "LDA": 6.3, "HSE06": -29.0, "methods_agree_on_the_sign": "no"}, "the monoclinic phase's mean static permittivity": {"r²SCAN+rVV10": -0.2, "r²SCAN": -0.1, "PBEsol": -0.2, "LDA": -0.2, "HSE06": 0.1, "methods_agree_on_the_sign": "too close to tell"}}, "r²SCAN+rVV10_structure_of_the_polar_phase": {"cell_A": [[10.51, 0.0, 0.0], [0.0, 10.073, 0.0], [0.0, 0.0, 10.129]], "fractional_positions": {"Sn": "0.9806 0.9937 0.9950; 0.7688 0.4935 0.7441", "Hf": "0.9838 0.9907 0.5011; 0.0177 0.7601 0.2507; 0.9858 0.4917 0.4981; 0.0162 0.2599 0.7490; 0.7334 0.7592 0.4993; 0.7344 0.2590 0.5009; 0.5152 0.7564 0.7488; 0.5163 0.7579 0.2501; 0.4838 0.4903 0.0006; 0.4836 0.4923 0.5006; 0.5153 0.2599 0.7516; 0.2664 0.9899 0.2501; 0.2345 0.7587 0.0022; 0.2341 0.7595 0.5009; 0.2342 0.2564 0.9993", "Zr": "0.0147 0.7588 0.7502; 0.9845 0.4908 0.0012; 0.0159 0.2559 0.2503; 0.7635 0.9922 0.7492; 0.7668 0.9910 0.2504; 0.7345 0.7559 0.0000; 0.7662 0.4916 0.2523; 0.7338 0.2605 0.0003; 0.4852 0.9905 0.0004; 0.4844 0.9916 0.5010; 0.5156 0.2586 0.2516; 0.2655 0.9916 0.7521; 0.2654 0.4924 0.7508; 0.2655 0.4918 0.2497; 0.2345 0.2578 0.5002", "O": "0.8660 0.8579 0.8748; 0.8825 0.8547 0.6235; 0.8674 0.8534 0.3746; 0.8882 0.8567 0.1238; 0.9325 0.5898 0.8186; 0.8173 0.5903 0.5653; 0.9362 0.5893 0.3189; 0.8166 0.5893 0.0706; 0.8640 0.3572 0.8724; 0.8836 0.3564 0.6241; 0.8670 0.3543 0.3758; 0.8840 0.3548 0.1246; 0.9336 0.0919 0.8168; 0.8159 0.0893 0.5674; 0.9355 0.0875 0.3212; 0.8170 0.0893 0.0685; 0.6149 0.8900 0.8735; 0.6328 0.8935 0.6242; 0.6165 0.8935 0.3747; 0.6352 0.8917 0.1250; 0.6835 0.6576 0.8168; 0.5667 0.6603 0.5686; 0.6844 0.6612 0.3195; 0.5658 0.6583 0.0708; 0.6123 0.3919 0.8777; 0.6354 0.3961 0.6292; 0.6167 0.3942 0.3788; 0.6331 0.3952 0.1268; 0.6818 0.1595 0.8192; 0.5664 0.1628 0.5698; 0.6857 0.1608 0.3207; 0.5677 0.1585 0.0713; 0.3652 0.8536 0.8752; 0.3830 0.8538 0.6252; 0.3664 0.8543 0.3749; 0.3853 0.8542 0.1255; 0.4337 0.5893 0.8202; 0.3171 0.5904 0.5689; 0.4354 0.5893 0.3199; 0.3163 0.5891 0.0687; 0.3651 0.3545 0.8750; 0.3853 0.3562 0.6252; 0.3666 0.3565 0.3754; 0.3841 0.3542 0.1239; 0.4340 0.0897 0.8193; 0.3161 0.0888 0.5696; 0.4344 0.0886 0.3192; 0.3165 0.0886 0.0695; 0.1143 0.8959 0.8803; 0.1330 0.8944 0.6265; 0.1169 0.8950 0.3774; 0.1382 0.8902 0.1290; 0.1828 0.6619 0.8211; 0.0677 0.6596 0.5689; 0.1848 0.6610 0.3208; 0.0674 0.6585 0.0715; 0.1155 0.3934 0.8746; 0.1330 0.3948 0.6240; 0.1162 0.3940 0.3743; 0.1347 0.3898 0.1240; 0.1838 0.1618 0.8182; 0.0652 0.1600 0.5697; 0.1850 0.1590 0.3191; 0.0673 0.1566 0.0674"}}, "notes_on_the_results": {"doubts": ["In r²SCAN and HSE06 the tetragonal cell has distorted with the cell's own period, and only 57 to 60% of the Hf and Zr that could have eight bonds keep them. That can halve its permittivity. The other methods are in a less distorted form.", "The methods disagree widely on the tetragonal phase's mean static permittivity: from 33.9 to 72.1."]}, "run_times": ["one phase's search with PET-MAD, and its r²SCAN+rVV10 relaxations in our DFT code, 6 runs (96 atoms): 169 to 606 s each on 8 vCPUs (AMD EPYC).", "r²SCAN+rVV10 relaxations and responses to fields and strains, for 3 phases, in our DFT code (96 atoms): 4,971 s on 16 vCPUs (AMD EPYC).", "the phases relaxed again in r²SCAN, in our DFT code, with steps from PET-MAD (96 atoms): 369 s on 8 vCPUs (AMD EPYC).", "r²SCAN relaxations and responses to fields and strains, for 3 phases, in our DFT code (96 atoms): 2,265 s on 16 vCPUs (AMD EPYC).", "the phases relaxed again in PBEsol, in our DFT code, with steps from PET-MAD (96 atoms): 186 s on 8 vCPUs (AMD EPYC).", "PBEsol relaxations and responses to fields and strains, for 3 phases, in our DFT code (96 atoms): 1,367 s on 16 vCPUs (AMD EPYC).", "the phases relaxed again in LDA, in our DFT code, with steps from PET-MAD (96 atoms): 188 s on 8 vCPUs (AMD EPYC).", "LDA relaxations and responses to fields and strains, for 3 phases, in our DFT code (96 atoms): 1,431 s on 16 vCPUs (AMD EPYC).", "HSE06 relaxations and responses to fields and strains, for 3 phases, in our DFT code (96 atoms): 440 s on one H200."]}